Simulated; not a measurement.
{"formula": "CdZn4Se5", "space_group": "I-4m2", "property": "surface energy and band edges", "of": {"face": "(0 0 1)", "terminations": ["half a plane of Zn, with Se at 1.40 Å, Zn at 2.79 Å, Se at 4.19 Å, Zn at 5.58 Å, Se at 6.98 Å and Zn at 8.37 Å beneath it as cut", "half a plane of Zn, with Se at 1.39 Å and Cd at 3.06 Å beneath it as cut"]}, "method": {"name": "r²SCAN on a slab, with HSE06 for the band edges that are marked so", "program": "dft", "known_error": "In our tests on ten faces, ionisation energies were on average 0.4 eV off in HSE06 and 0.8 in r²SCAN, and up to 1.1 and 1.7 too low (MgO), and seven faces' affinities 0.3 and 0.4 eV off on average, and up to 0.9 and 1.2; the surface energy is untested."}, "notes": ["The cut leaves half of one plane on each side, and a face that ends in a whole plane can have very different values.", "The cut breaks 12.1 Zn–Se (2.46 Å) bonds per nm², for the two new faces together.", "The slab's two sides differ, so its energy and stress are their means, and any pair of numbers is in the order of the terminations.", "The slab is bare and stoichiometric. A learned potential (PET-OMat) chose its cut and starting positions, from which r²SCAN relaxed it, with its middle held. A reconstruction may have been missed.", "The remaining notes are on the crystal's structure and ground state.", "The gap in r²SCAN is typically 20 to 30% too narrow, by our tests."], "caution": "Some of these results are doubtful; see the notes after them.", "values": {"mean_surface_energy_J_per_m2": 0.55, "ionisation_energy_eV": [5.66, 5.56], "electron_affinity_eV": [4.07, 3.97], "ionisation_energy_hse06_eV": [5.97, 5.86], "electron_affinity_hse06_eV": [3.86, 3.75], "mean_tensile_surface_stress_averaged_over_directions_N_per_m": -0.2, "outer_atoms_move_out_from_slab_middle_A": [{"Zn": -1.19}, {"Zn": -1.21}]}, "structure": {"cell": {"a": 4.057, "c": 28.986}, "sites": [["Cd", "2a", 0, 0, 0], ["Zn", "4e", 0, 0, 0.2019], ["Zn", "4e", 0, 0, 0.3944], ["Se", "2c", 0, 0.5, 0.25], ["Se", "4f", 0, 0.5, 0.0578], ["Se", "4f", 0, 0.5, 0.6537]], "relaxed_in": "r²SCAN", "starting_structure": "a calculated one from the Materials Project", "slab": {"atoms": 40, "thickness_A": 29.0, "surface_cell": {"a": 5.74, "b": 5.74, "gamma": 90.0}}}, "ground_state": {"method": "r²SCAN", "program": "dft", "energy_above_hull_meV_per_atom": 9, "magnetic_order": "none"}, "notes_on_the_results": {"notes": ["Relaxing moves Zn atoms by up to 1.2 Å, so the values are of a face that has rearranged, and may no longer end as it was cut.", "Another cut of this face gives 0.58 J/m², as the mean of its two sides.", "Another cut of this face gives 0.59 J/m².", "The remaining notes are on the crystal's structure and ground state.", "Learned potentials relaxed some other structures of this formula and put them higher, and DFT didn't calculate them, so one may still be lower."]}, "run_times": {"this_property": ["The learned potential PET-OMat, first guess at the structure, which DFT may not use (10 atoms): 10 s on 4 vCPUs (AMD EPYC).", "The learned potential PET-OMat, screening and relaxations of candidate slabs, 4 runs (at most 128 atoms): from 30 s (1 face) to 5.5 min (14 faces) on 16 vCPUs, summing to 7.7 min.", "r²SCAN relaxation in a fixed cell, 10 runs (cell with vacuum): from 11 s (20 atoms, 9 k-points, 4 steps) to 1.9 min (90 atoms, 4 k-points, 5 steps) on 16 vCPUs (AMD EPYC), summing to 6.5 min.", "r²SCAN single point, 15 runs: from 18 s (40 atoms, 16 k-points, cell with vacuum) to 3.9 min (50 atoms, 56 k-points, cell with vacuum) on 16 vCPUs (AMD EPYC), summing to 17 min.", "r²SCAN single point, 11 runs: from 11 s (10 atoms, 48 k-points) to 72 s (60 atoms, 3 k-points, cell with vacuum) on 4 vCPUs (AMD EPYC), summing to 5.3 min.", "r²SCAN single point with band energies, 5 runs (cell with vacuum): from 61 s (40 atoms, 16 k-points, bands at 38 k-points) to 4.2 min (90 atoms, 5 k-points, bands at 15 k-points) on 16 vCPUs (AMD EPYC), summing to 11 min.", "r²SCAN single point with band energies, 2 runs (10 atoms, bands at 1 k-point): 9 s (25 k-points) and 10 s (49 k-points) on 4 vCPUs (AMD EPYC).", "HSE06 single point with band energies (10 atoms, 49 k-points, bands at 1 k-point): 34 s on 16 vCPUs (AMD EPYC).", "HSE06 single point, 4 runs (cell with vacuum): from 3.9 min (20 atoms, 9 k-points) to 79 min (60 atoms, 3 k-points) on 16 vCPUs (AMD EPYC), summing to 94 min.", "HSE06 single point (50 atoms, 3 k-points, cell with vacuum): 54 min on 32 vCPUs (AMD EPYC).", "Together these used 66 vCPU-hours.", "These runs were for 7 cuts of its faces together."]}}